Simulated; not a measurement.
{"material": "amorphous Si₅₉Al₃₁Ca₁₀ oxide", "nominal_atomic_percent": {"Al": 11.29, "Ca": 3.64, "O": 63.57, "Si": 21.49}, "how_its_cells_were_made": "The learned potential PET-MAD-S 1.6 cooled 6 melts of about 101 atoms (starting temperature 3900 to 4400 K) at 85 to 97 K/ps, with its pressure corrected to DFT's, to 45% of their starting temperature, and then to 300 K in a few ps. VASP, in r²SCAN+rVV10 without spin, then relaxed each glass's atoms and volume at 0 K. Springs kept the hot anions from pairing. So fast a quench leaves more disorder than a real glass has, and the composition may really crystallise or unmix.", "cell": "Number 5 of 6. One cell's values scatter about the glass's.", "atoms_in_the_cell": {"Al": 12, "Ca": 3, "O": 65, "Si": 22}, "structure": {"method": "A learned potential's quench, last relaxed in r²SCAN+rVV10 by our DFT code.", "cubic_cell_side_angstrom": 11.207, "positions_angstrom": {"Al": [[5.53, 3.22, 6.0], [0.04, 0.1, 10.56], [1.28, 0.05, 1.82], [5.19, 5.08, 8.44], [5.88, 6.2, 5.6], [0.44, 10.24, 7.58], [10.43, 3.87, 2.58], [4.42, 0.58, 7.87], [7.55, 11.02, 2.77], [11.09, 8.31, 5.98], [9.42, 8.38, 8.88], [3.02, 9.5, 6.04]], "Ca": [[6.42, 2.74, 2.32], [2.93, 6.29, 10.53], [0.45, 6.75, 2.75]], "O": [[1.94, 8.2, 2.85], [10.49, 8.52, 1.79], [4.86, 4.85, 2.2], [10.38, 8.65, 10.28], [2.14, 2.3, 5.29], [0.17, 3.09, 3.79], [10.31, 8.97, 7.49], [7.03, 2.45, 6.21], [7.94, 7.38, 10.04], [11.18, 6.63, 6.31], [11.14, 3.08, 10.15], [2.97, 10.67, 2.29], [6.47, 7.06, 1.92], [9.58, 0.45, 10.74], [7.1, 0.45, 9.89], [5.96, 11.03, 7.7], [4.34, 8.52, 1.86], [9.36, 1.65, 5.39], [10.63, 8.47, 4.33], [3.68, 9.3, 4.47], [11.07, 0.16, 6.43], [6.58, 9.12, 0.3], [5.04, 3.46, 4.33], [4.08, 0.82, 4.3], [8.13, 3.54, 4.08], [9.84, 5.34, 3.46], [4.99, 6.14, 11.11], [0.74, 10.99, 9.06], [0.81, 1.32, 0.56], [3.71, 1.27, 9.27], [2.63, 4.27, 3.59], [4.75, 1.5, 1.77], [0.56, 4.0, 1.37], [7.2, 1.16, 3.87], [10.37, 2.3, 7.78], [4.49, 6.07, 4.52], [5.51, 8.47, 9.25], [0.8, 10.08, 0.46], [7.88, 9.47, 8.95], [9.03, 5.05, 10.47], [6.38, 9.74, 2.8], [4.2, 3.87, 9.12], [11.16, 4.72, 8.09], [7.0, 4.65, 0.92], [6.87, 5.22, 8.93], [0.29, 10.72, 3.08], [4.12, 6.49, 8.47], [5.92, 7.47, 6.78], [7.4, 5.98, 4.76], [8.64, 0.35, 7.59], [9.17, 3.42, 1.51], [9.32, 4.81, 6.09], [8.97, 10.22, 3.2], [1.81, 2.87, 8.36], [2.45, 3.2, 10.86], [7.93, 2.65, 10.66], [2.21, 1.73, 2.73], [7.59, 0.8, 1.3], [3.78, 8.93, 7.45], [1.1, 7.28, 0.31], [9.27, 6.5, 8.23], [5.48, 4.8, 6.71], [1.34, 9.19, 6.42], [4.4, 2.04, 6.68], [3.14, 0.03, 6.61]], "Si": [[4.83, 7.84, 7.9], [4.22, 4.73, 3.7], [8.34, 3.96, 0.27], [3.35, 1.33, 5.63], [1.73, 2.91, 3.82], [9.87, 1.11, 6.8], [8.12, 1.05, 11.01], [7.92, 2.13, 4.93], [0.13, 8.55, 0.36], [7.38, 11.04, 8.43], [0.94, 2.95, 0.22], [3.1, 2.75, 9.39], [8.67, 5.02, 4.59], [0.23, 3.19, 8.56], [6.86, 8.62, 10.03], [5.8, 5.76, 1.19], [10.39, 9.55, 3.13], [3.7, 0.91, 2.73], [5.96, 8.62, 1.77], [10.27, 5.62, 7.11], [8.19, 5.9, 9.4], [3.24, 9.05, 2.94]]}}, "density": {"method": "The volume that VASP's r²SCAN+rVV10 gave after the learned potential's quench.", "known_error": "It was 4% from the measured density (root mean square) in 45 oxide glasses and dense films.", "g_per_cm3": 2.48}, "thermal_conductivity": {"method": "Calculated by the harmonic theory of Allen and Feldman, in r²SCAN+rVV10 without spin, by our plane-wave PAW DFT code. That relaxed the cell's atoms again at its volume, to 0.003 eV/Å, and found its force constants by perturbation theory, at 500 eV and Γ. They were interpolated to 4×4×4 wavevectors, with the long-ranged forces of the Born charges. A mode's diffusivity sums its couplings to the others by the heat flux, and we gave that sum's delta function a Gaussian's standard deviation of 1.4 meV, which is four spacings of the lower half of the modes. The modes have Bose–Einstein statistics, and the structure is frozen at every temperature. Anharmonicity, the long free paths of sound waves, any electrons' heat and a film's interfaces are left out.", "known_error": "It usually reads low, and it failed its check on films. For about 55 bulk oxide glasses at room temperature, it gave a median 0.8 of the measured value, and 0.65 to 1.1 for eight in ten. About a quarter of those were measured as diffusivities, which we multiplied by our own heat capacities. For 19 oxide and nitride films the median was 0.8 too, but that range was 0.5 to 1.6, and it predicted the changes between one laboratory's films no better than assuming none. In–Zn and In–Ga–Zn oxides read 0.45 to 0.75, and no oxide of Hf or Zr could be checked. Other temperatures are nearly unchecked, and the cold values can be much lower still, as Si₃N₄'s was at 100 K.", "at_300_k_w_per_m_k": 0.935, "along_x_y_and_z_at_300_k_w_per_m_k": [0.923, 0.934, 0.948], "by_temperature_w_per_m_k": {"100 K": 0.459, "150 K": 0.646, "200 K": 0.775, "250 K": 0.867, "300 K": 0.935, "400 K": 1.03, "500 K": 1.08, "600 K": 1.12}}, "dielectric_response": {"method": "Perturbation theory in r²SCAN+rVV10 by our DFT code, on a shifted 2×2×2 mesh, with the ions' part from the harmonic modes at Γ. One soft mode can dominate that part in a cell.", "known_error": "These weren't themselves checked against measurements. In 356 oxide cells both constants were a median 2% above those of a method in VASP, whose static constant erred by about 25% against measured oxides. That one was 1.6 to 1.8 times too high for five of nine films with much La or Zr, and only 0.4 to 0.6 of the four highest measured constants, those of Nb₂O₅, SrTa₂O₆, LaLuO₃ and a bismuth borate.", "electronic_dielectric_constant": 2.36, "static_dielectric_constant": 6.7, "mean_born_charges_e": {"Al": 2.68, "Ca": 2.36, "O": -1.67, "Si": 3.14}}, "run_times": ["r²SCAN+rVV10 relaxation, perturbation theory with a field and Allen–Feldman sums in our DFT code (102 atoms): 433 s on 16 vCPUs (AMD EPYC)."]}